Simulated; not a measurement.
{"formula": "Sc5SnBi4", "space_group": "I4/m", "property": "optical response and colour of a metal", "method": {"name": "r²SCAN+rVV10", "program": "dft", "known_error": "In our tests on 21 metals, its reflectance near 633 nm missed the measured one by 4 percentage points in the median, but by 19 to 28 in copper, TiN and AuAl₂, and in an earlier test by 38 in VN."}, "notes": ["The spectrum is that of independent particles, without local fields or spin–orbit coupling. The free electrons' damping isn't calculated, but taken as 0.1 eV. The transitions between bands are smeared by 0.1 eV, and their lifetimes, which would smooth peaks and dips, are left out.", "A reflectance is a flat surface's at normal incidence, and the colour is that of its mirror reflection in daylight. They and ε are means over polarisations. The film is free-standing and has that mean ε, and the sunlight is AM1.5G. The sphere is far smaller than the wavelength, and a value for a range is a mean over photon energy.", "The lowest plasmon is taken as the first energy at which ε₁ rises through zero with an ε₂ under 2, or under 5 if that zero is sharp. The strongest peak of energy loss can lie far higher. Over 8 eV ε₁ often grazes zero, so the plasmon can be many eV wide, and another zero could have counted. Its energy hasn't been tested against measurement."], "values": {"unscreened_plasma_energy_of_free_electrons_eV": 3.06, "polarisation_of_plasmon_and_onset": "none, as they are those of the mean ε", "lowest_plasmon_eV": 15.15, "interband_onset_eV": null, "reflectance_percent": {"450 nm": 46, "550 nm": 44, "633 nm": 44, "650 nm": 44}, "permittivity_at_633_nm": {"ε1": 7.6, "ε2": 15}, "interband_ε2": {"0.5 eV": 19, "0.75 eV": 28, "1 eV": 20, "1.25 eV": 17, "1.5 eV": 14, "2 eV": 15, "3 eV": 15, "5 eV": 8.1}, "colour_CIELAB": {"L*": 72, "a*": 0, "b*": -2, "C*": 2}, "sunlight_absorbed_by_an_opaque_piece_percent": 53, "daylight_through_a_10_nm_film_percent": 28, "width_of_hyperbolic_range_eV": 0.0, "absorption_of_a_small_sphere_in_water_um2_per_um3": {"400 to 700 nm": 13, "700 to 1350 nm": 6.4}, "mean_interband_ε2_from_800_to_2500_nm": 21}, "structure": {"cell": {"a": 9.426, "c": 5.963}, "sites": [["Sc", "2a", 0, 0, 0], ["Sc", "8h", 0.205, 0.4009, 0], ["Sn", "2b", 0, 0, 0.5], ["Bi", "8h", 0.098, 0.6993, 0]], "relaxed_in": "r²SCAN+rVV10", "starting_structure": "a calculated one from the Alexandria database"}, "ground_state": {"method": "r²SCAN+rVV10", "program": "dft", "energy_above_hull_meV_per_atom": 54, "magnetic_order": "none"}, "notes_on_the_results": {"notes": ["The free electrons' plasma energy is 3.06 eV (3.0 across c and 3.1 along c). The mean ε₁ first rises through zero at 0.45 eV, but with an ε₂ of 23 that is too damped to count as a plasmon. The lowest zero that is sharp, or has little loss, is the plasmon at 15.15 eV.", "Up to 8 eV, the mean ε₂ of the transitions between bands has a local peak of 32 at 0.7 eV. It is already over 1 at 0.3 eV, the lowest energy that is looked at, so no onset is given. A clear window, in which it stays under 1 just above the plasmon, is looked for only where the plasmon lies under 5 eV.", "The absorption of a small sphere of it in water has no strong, clear peak between 0.5 and 5 eV, but rises to 60 μm² per μm³ by 5 eV. The sphere's plasmon needs ε₁ near −3.5 and a small ε₂.", "From 5.34 eV to 5.40 eV, ε₁ is negative for one polarisation and positive for another. But to count as hyperbolic it has to be larger in size than ε₂ in both, and no such range is 0.05 eV wide. Within that stretch it comes nearest at 5.36 eV, where ε is −0.56 + 8.1i across c and 0.05 + 8.2i along c."]}, "run_times": {"this_property": ["r²SCAN+rVV10 single point with independent-particle optics (10 atoms, 256 k-points, 128-point k-mesh for the optics, 163 bands, k·p interpolation between the k-points): 2.1 min on 4 vCPUs (AMD EPYC)."]}}